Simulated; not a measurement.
{"material": "amorphous SiO₂/largely crystalline HfO₂ with an oxide layer of 75% Rb and 25% U", "family": "dipole layers between amorphous silica and largely crystalline hafnia", "design": {"dopant": "Rb", "codopant": "U", "share": 25}, "added_cations_1e14_per_cm2": {"Rb": 5.44, "U": 1.81}, "method": "Learned potentials made this structure. NEP89 quenched the two films, and PET-MAD relaxed them, and then, with every mass set to 25 u, melted the middle of the stack at 5000 K, held it at 3200 K for 4.5 ps, cooled it to 1400 K in 9 ps and then to 100 K, and relaxed it. r²SCAN at 500 eV (PAW, Γ point, dipole correction) then relaxed it for up to 12 steps, towards 0.12 eV/Å. Atoms tagged 0 stayed where the potentials put them, and those tagged 2 moved as one body. The undoped stacks' and crystalline oxides' values were calculated beforehand in the DFT code, with the same PAW files. A threshold shift is the vacuum step of a blank, which is the same stack with a layer of HfO₂, less this stack's.", "check_against_measurements": "This method missed its check: for six elements, differences between mean shifts were 0.32 V off, where 0.25 was allowed and predicting no change gives 0.44. That supports a large change's direction, and not its size. The other quantities are unchecked. No measured shift was compared for Rb. No measured shift was compared for U.", "limits": "There is no silicon channel, gate metal or fixed charge, and the layer was put at the interface by hand. The potentials have no explicit long-range electrostatics. PET-MAD's energies favour large dipoles more than r²SCAN's do, so it probably exaggerates differences between layers. The slab's free faces can set its gap. The melt's height is fixed by an assumed volume for each oxide, which the added thickness mostly repeats.", "note": "This is one small glass. Its step scatters from glass to glass by 0.6 to 1.2 V, depending on the layer, so only the mean of many is a prediction. A state's shares are as the DFT code divides it among the atoms, and another division would give other shares.", "zero_of_the_shifts": "The blank only adds HfO₂ to HfO₂, which should shift nothing, yet its vacuum step lies 0.26 ± 0.05 V from that of the stack with no layer, for an unknown cause. So the zero of these shifts is unsure by about that much, and those from the blank were mostly more negative than the measured ones.", "threshold_shift_of_all_cells_V": {"mean": -1.321, "standard_error": 0.109, "cells": 113, "mean_from_the_stack_with_no_layer": -1.048}, "r2SCAN": {"vacuum_step_hafnia_less_silica_eV": 3.244, "slab_gap_eV": 1.009, "highest_filled_state_shares": {"O": 0.95, "Si": 0.0, "Hf": 0.04, "Rb": 0.0, "U": 0.0}, "lowest_empty_state_shares": {"O": 0.59, "Si": 0.37, "Hf": 0.0, "Rb": 0.04, "U": 0.0}, "threshold_shift_V": -4.51, "largest_force_left_eV_per_angstrom": 0.117, "dopants": {"Rb": {"effective_coordination_number": 4.93, "oxygen_bond_angstrom": 2.9, "share_of_its_oxygens_on_Si": 0.59, "share_of_its_oxygens_on_Hf": 0.34}, "U": {"effective_coordination_number": 5.0, "oxygen_bond_angstrom": 2.065, "share_of_its_oxygens_on_Si": 0.08, "share_of_its_oxygens_on_Hf": 0.75}}, "Si_O_Si_bridges": 47, "oxygens_on_one_Si": 3, "O_O_bonds": 0}, "structure_from_the_learned_potentials": {"cell_angstrom": [10.5, 10.5, 30.0], "elements": "O O Si O O O O O O Si Si O Si Si Si O O O Si O O O Si O O O Si Si O O Si O O O Si O Si O O Si O O O O O Si O Si O Si Si O O Si Si Si O O O O O Si O O O O Si Si O O O O Hf O O Hf Hf O O Hf O O O Hf O O O O O O O O O Hf O O O Hf Hf O O Hf O Hf O O Hf O Hf O Hf O O O Hf O Hf Hf O O O O O Hf Hf O Hf Hf Hf Hf O O O O O O Hf O O O O Hf O O O O Rb O O O O Rb Rb U Rb O Rb O Rb O U", "tags": "01111011100000101111101111100001011011100010001001100011011011101101010121122121111122211211222211222111122221212111122222112112111111221122222211111111111111111", "positions_angstrom": [[4.499, 5.243, 8.234], [1.882, 2.66, 10.018], [5.302, 3.668, 12.116], [9.233, 0.763, 17.024], [5.1, 7.094, 12.96], [5.368, 9.921, 8.064], [6.779, 4.219, 12.134], [9.375, 0.107, 10.083], [9.131, 7.865, 9.983], [0.792, 3.009, 8.884], [7.914, 2.068, 6.61], [8.447, 5.785, 8.743], [2.76, 0.124, 5.87], [0.438, 2.083, 6.1], [7.974, 6.48, 10.311], [2.792, 8.955, 5.456], [2.703, 5.923, 12.616], [7.234, 7.514, 11.461], [3.744, 7.048, 12.079], [8.805, 5.492, 11.395], [0.887, 9.075, 10.744], [0.823, 3.657, 5.715], [6.726, 7.298, 12.96], [5.982, 0.966, 10.028], [9.272, 9.215, 12.353], [8.006, 2.002, 11.29], [1.695, 2.085, 11.572], [3.788, 9.513, 8.257], [1.086, 4.467, 8.166], [6.609, 2.054, 5.605], [2.963, 7.455, 6.287], [6.432, 5.959, 9.85], [4.731, 3.863, 5.98], [5.437, 2.055, 12.231], [4.922, 5.5, 9.808], [4.02, 1.155, 5.451], [2.844, 4.481, 13.478], [2.994, 8.503, 12.136], [7.168, 8.546, 13.909], [8.201, 5.135, 7.286], [9.337, 1.757, 5.857], [6.716, 5.608, 6.717], [0.12, 1.728, 11.785], [8.079, 3.522, 7.314], [2.84, 0.066, 7.489], [6.01, 0.874, 8.479], [4.654, 4.148, 10.684], [5.057, 2.26, 6.137], [9.622, 5.495, 6.516], [9.443, 1.654, 10.68], [6.595, 1.232, 11.488], [3.342, 8.028, 7.764], [1.396, 0.926, 5.41], [5.08, 5.308, 6.705], [2.404, 9.612, 11.098], [8.128, 4.815, 12.787], [7.493, 1.018, 7.801], [2.422, 0.62, 11.714], [4.456, 4.152, 13.381], [1.676, 6.366, 6.304], [3.986, 6.672, 10.493], [7.961, 9.79, 13.219], [9.83, 2.82, 9.591], [4.261, 6.503, 5.906], [3.381, 9.616, 9.809], [8.958, 3.854, 13.723], [0.707, 5.04, 6.653], [9.734, 9.159, 10.8], [0.707, 1.94, 7.682], [2.2, 3.25, 12.531], [5.08, 1.998, 7.75], [6.844, 10.322, 12.164], [9.048, 4.727, 23.052], [5.566, 10.231, 20.967], [7.169, 10.243, 18.919], [3.796, 2.14, 24.157], [7.296, 2.141, 24.159], [3.835, 4.996, 18.928], [5.545, 6.09, 24.532], [2.139, 9.115, 19.031], [2.074, 10.241, 20.856], [5.499, 7.498, 20.778], [9.037, 7.513, 20.403], [0.737, 1.231, 17.29], [0.292, 8.864, 22.776], [9.049, 3.285, 24.581], [3.796, 8.863, 22.773], [3.836, 7.82, 18.799], [8.991, 2.283, 20.716], [3.8, 6.141, 22.573], [7.199, 5.032, 18.915], [1.88, 10.094, 17.129], [7.29, 8.862, 22.774], [9.041, 9.976, 23.059], [7.294, 6.143, 22.573], [9.042, 0.841, 24.531], [2.061, 5.025, 20.904], [0.343, 6.403, 20.348], [5.544, 9.98, 23.062], [7.3, 3.613, 22.765], [2.045, 3.283, 24.575], [0.242, 1.185, 20.539], [3.994, 2.517, 18.929], [5.564, 3.692, 19.429], [6.926, 2.425, 15.527], [0.296, 6.144, 22.572], [5.549, 4.729, 23.05], [5.545, 0.844, 24.538], [0.293, 7.386, 24.162], [9.01, 10.21, 20.826], [3.794, 7.387, 24.162], [7.206, 2.533, 18.935], [9.04, 8.531, 24.586], [5.555, 4.996, 20.956], [8.966, 3.713, 19.117], [0.403, 7.859, 18.73], [7.287, 6.387, 20.412], [0.294, 2.14, 24.156], [2.044, 6.088, 24.528], [3.798, 3.612, 22.763], [2.044, 0.841, 24.529], [0.292, 0.892, 22.572], [7.065, 7.736, 18.802], [7.295, 1.13, 20.453], [7.291, 7.387, 24.163], [9.012, 5.011, 20.843], [2.129, 3.676, 19.071], [2.044, 9.975, 23.057], [5.485, 8.95, 19.38], [3.723, 6.394, 20.406], [2.046, 7.548, 20.564], [5.575, 2.26, 20.873], [0.151, 2.449, 18.921], [0.304, 10.404, 18.994], [3.802, 0.892, 22.574], [2.044, 8.53, 24.584], [3.815, 1.152, 20.46], [2.05, 2.271, 20.571], [7.292, 0.893, 22.575], [0.296, 3.613, 22.761], [5.541, 8.534, 24.591], [2.048, 4.727, 23.05], [9.045, 6.09, 24.53], [5.547, 3.287, 24.576], [7.518, 6.072, 13.678], [3.926, 10.305, 18.98], [0.91, 6.066, 10.492], [0.363, 4.991, 18.914], [2.346, 4.596, 14.921], [8.95, 8.397, 17.017], [8.52, 0.369, 14.207], [8.127, 8.641, 7.485], [4.1, 2.113, 15.867], [8.996, 9.028, 18.771], [0.298, 5.522, 16.195], [1.966, 2.813, 17.294], [0.304, 9.231, 14.951], [9.006, 3.655, 17.022], [6.597, 6.24, 16.454], [0.187, 1.913, 15.338], [8.758, 2.214, 15.502]]}, "structure_after_r2SCAN": {"cell_angstrom": [10.5, 10.5, 30.0], "elements": "O O Si O O O O O O Si Si O Si Si Si O O O Si O O O Si O O O Si Si O O Si O O O Si O Si O O Si O O O O O Si O Si O Si Si O O Si Si Si O O O O O Si O O O O Si Si O O O O Hf O O Hf Hf O O Hf O O O Hf O O O O O O O O O Hf O O O Hf Hf O O Hf O Hf O O Hf O Hf O Hf O O O Hf O Hf Hf O O O O O Hf Hf O Hf Hf Hf Hf O O O O O O Hf O O O O Hf O O O O Rb O O O O Rb Rb U Rb O Rb O Rb O U", "tags": "01111011100000101111101111100001011011100010001001100011011011101101010121122121111122211211222211222111122221212111122222112112111111221122222211111111111111111", "positions_angstrom": [[4.499, 5.243, 8.234], [1.89, 2.657, 9.995], [5.337, 3.73, 12.111], [9.152, 1.104, 17.082], [5.11, 7.182, 12.938], [5.368, 9.921, 8.064], [6.806, 4.297, 12.11], [9.375, 0.161, 10.073], [9.119, 7.934, 9.958], [0.792, 3.009, 8.884], [7.914, 2.068, 6.61], [8.447, 5.785, 8.743], [2.76, 0.124, 5.87], [0.438, 2.083, 6.1], [7.961, 6.568, 10.302], [2.792, 8.955, 5.456], [2.721, 5.969, 12.629], [7.219, 7.595, 11.44], [3.749, 7.089, 12.081], [8.792, 5.578, 11.35], [0.882, 9.119, 10.716], [0.823, 3.657, 5.715], [6.734, 7.394, 12.955], [5.994, 0.97, 10.022], [9.281, 9.279, 12.351], [8.001, 2.065, 11.254], [1.715, 2.118, 11.568], [3.788, 9.513, 8.257], [1.086, 4.467, 8.166], [6.609, 2.054, 5.605], [2.963, 7.455, 6.287], [6.418, 6.121, 9.76], [4.731, 3.863, 5.98], [5.451, 2.118, 12.195], [4.935, 5.564, 9.8], [4.02, 1.155, 5.451], [2.865, 4.509, 13.48], [2.996, 8.541, 12.114], [7.182, 8.632, 13.904], [8.201, 5.135, 7.286], [9.337, 1.757, 5.857], [6.716, 5.608, 6.717], [0.134, 1.785, 11.773], [8.079, 3.522, 7.314], [2.84, 0.066, 7.489], [6.01, 0.874, 8.479], [4.724, 4.197, 10.652], [5.057, 2.26, 6.137], [9.622, 5.495, 6.516], [9.447, 1.702, 10.687], [6.606, 1.276, 11.484], [3.342, 8.028, 7.764], [1.396, 0.926, 5.41], [5.08, 5.308, 6.705], [2.395, 9.641, 11.093], [8.15, 4.913, 12.761], [7.493, 1.018, 7.801], [2.426, 0.649, 11.695], [4.475, 4.229, 13.344], [1.676, 6.366, 6.304], [3.976, 6.705, 10.488], [7.994, 9.888, 13.253], [9.83, 2.85, 9.574], [4.261, 6.503, 5.906], [3.37, 9.638, 9.795], [9.052, 3.985, 13.632], [0.707, 5.04, 6.653], [9.732, 9.216, 10.804], [0.707, 1.94, 7.682], [2.238, 3.309, 12.47], [5.08, 1.998, 7.75], [6.88, 10.379, 12.161], [8.98, 5.035, 23.128], [5.496, 10.549, 21.027], [7.107, 10.554, 18.986], [3.728, 2.448, 24.233], [7.228, 2.449, 24.235], [3.76, 5.31, 19.019], [5.477, 6.397, 24.608], [2.072, 9.428, 19.136], [2.012, 10.548, 20.918], [5.438, 7.819, 20.844], [8.981, 7.835, 20.503], [0.69, 1.571, 17.356], [0.224, 9.172, 22.852], [8.981, 3.593, 24.657], [3.728, 9.171, 22.849], [3.764, 8.14, 18.88], [8.917, 2.596, 20.782], [3.732, 6.449, 22.649], [7.151, 5.344, 19.0], [1.842, 10.452, 17.181], [7.222, 9.17, 22.85], [8.973, 10.284, 23.135], [7.226, 6.451, 22.649], [8.974, 1.149, 24.607], [1.987, 5.34, 20.968], [0.278, 6.699, 20.44], [5.476, 10.287, 23.138], [7.233, 3.921, 22.841], [1.977, 3.59, 24.651], [0.174, 1.487, 20.616], [3.928, 2.832, 19.034], [5.502, 4.013, 19.522], [6.91, 2.675, 15.419], [0.229, 6.451, 22.648], [5.481, 5.037, 23.126], [5.477, 1.152, 24.614], [0.225, 7.694, 24.238], [8.947, 10.521, 20.874], [3.727, 7.695, 24.238], [7.129, 2.838, 19.0], [8.972, 8.839, 24.662], [5.494, 5.326, 21.024], [8.904, 4.01, 19.194], [0.328, 8.178, 18.809], [7.225, 6.694, 20.509], [0.227, 2.448, 24.232], [1.976, 6.395, 24.604], [3.731, 3.919, 22.839], [1.976, 1.148, 24.605], [0.224, 1.2, 22.648], [7.04, 8.055, 18.89], [7.22, 1.446, 20.529], [7.223, 7.695, 24.239], [8.951, 5.323, 20.905], [2.069, 3.982, 19.19], [1.976, 10.282, 23.133], [5.428, 9.258, 19.454], [3.66, 6.712, 20.489], [1.976, 7.865, 20.632], [5.515, 2.586, 20.958], [0.091, 2.758, 19.002], [0.246, 10.717, 19.048], [3.734, 1.2, 22.65], [1.976, 8.838, 24.66], [3.76, 1.458, 20.552], [1.982, 2.57, 20.66], [7.224, 1.201, 22.651], [0.229, 3.92, 22.837], [5.474, 8.842, 24.667], [1.98, 5.034, 23.126], [8.977, 6.397, 24.606], [5.479, 3.595, 24.652], [7.531, 6.162, 13.64], [3.869, 10.629, 19.039], [0.873, 6.004, 10.619], [0.286, 5.303, 18.986], [2.333, 4.58, 14.902], [8.899, 8.714, 17.104], [8.531, 0.486, 14.213], [8.157, 8.647, 7.495], [4.199, 1.987, 16.381], [8.934, 9.322, 18.881], [0.487, 5.664, 16.306], [1.916, 3.146, 17.38], [0.27, 9.431, 15.191], [8.933, 3.936, 17.039], [7.081, 6.506, 16.553], [0.166, 2.166, 15.393], [8.734, 2.45, 15.526]]}, "run_times": ["melt and quench of 2 cells with the learned potential PET-MAD, 64 runs (161 atoms): 2,244 to 7,553 s each on 4 vCPUs (AMD EPYC, Intel Xeon).", "r²SCAN relaxation, 122 runs (161 atoms): 326 to 2,683 s each on 16 vCPUs (AMD EPYC, Intel Xeon).", "HSE06 single point, 2 runs (161 atoms): 611 to 837 s each on 16 vCPUs (AMD EPYC)."]}